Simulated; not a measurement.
{"formula": "Sm2CoScO6", "space_group": "P2_1/c", "property": "point defect", "of": {"defect": "Mn on Sc's site"}, "method": {"name": "r²SCAN supercell at one k-point, searched from several starting structures in PBEsol, corrected for its size, and set against HSE06's band edges", "program": "VASP 6.6.1, with our DFT code for the band edges and the permittivity, and pydefect 0.10.1 for the correction", "known_error": "Twenty-nine levels of Ti to Cu, nearly all in tetrahedral semiconductors, were 0.2 eV from measured ones on average, but both in gaps of over 3.5 eV were 0.8 too high; formation energies were 0.5 eV off for Schottky and Frenkel pairs, nearly all in halides, and a like calculation of neutral oxygen vacancies was 0.8 eV off."}, "notes": ["Charges from +4 to −4 were calculated, in a supercell of 80 atoms whose images lie 10.8 Å apart. There, at one mean-value k-point, away from Γ, VASP relaxed 48 defect structures with PBEsol, and then, with r²SCAN, the best at each charge that the defect held. A relaxation stops, often at its first step in the second functional, once it is predicted to gain under 4 meV more in the first or 8 meV in the second, and that gain is counted. One that runs out of steps may have up to 50 meV left. The size correction (after Kumagai and Oba) uses a static permittivity of 17.7 to 19.8 by axis.", "Only the nearest neighbours are listed, so longer bonds may be left out. The host's Co may turn high-spin beside a defect, which wasn't sought, so lower states may have been missed.", "The remaining notes are on the crystal's structure and ground state.", "Sm is calculated as trivalent, with its 4f electrons held in the core, so their moment and levels are left out. Its PAW file is pslibrary's, regenerated with an added f projector that was set by agreement with VASP.", "Sm's empty 4f level may really lie below the conduction band, and narrow the gap.", "The gap in r²SCAN is usually too narrow, unless a real 4f level lies inside it."], "caution": "Some of these results are doubtful; see the notes after them.", "structure": {"cell": {"a": 5.378, "b": 5.567, "c": 9.348, "beta": 124.58}, "sites": [["Sm", "4e", 0.2346, 0.0569, 0.7495], ["Co", "2a", 0, 0, 0], ["Sc", "2d", 0.5, 0, 0.5], ["O", "4e", 0.143, 0.2135, 0.4504], ["O", "4e", 0.2396, 0.6965, 0.4523], ["O", "4e", 0.3322, 0.0264, 0.2398]], "relaxed_in": "r²SCAN", "starting_structure": "a calculated one from the Alexandria database"}, "values": {"stable_charges": null, "transition_levels": null, "formation_energy_with_fermi_level_at_valence_band_top_eV": null, "formation_energy_with_fermi_level_in_mid_gap_eV": null}, "ground_state": {"method": "r²SCAN", "program": "our DFT code", "energy_above_hull_meV_per_atom": 9, "magnetic_order_without_4f_moments": "none"}, "notes_on_the_results": {"notes": ["The band edges are HSE06's, by our DFT code, 4.3 eV apart. Aligned by the mean electrostatic potential, HSE06's valence-band top lies 1.56 eV below r²SCAN's, and its conduction-band bottom 0.74 eV above r²SCAN's, whose gap is 2.01 eV with the supercell's settings. The 4f electrons of Sm are held in the core, so any band edge, level or trapping that they would bring is left out. Unless it is said below, a deep level stays put while those edges move, so its depth changes by that edge's shift.", "The defect's levels aren't settled, since at a charge of +4 and +3 a run didn't finish or didn't settle.", "The study goes on without counting those runs of the defect, so none of the numbers below is settled. That leaves no calculated state at a charge of +4 and +3, though one there may be stable. It may lie far lower, so any formation energy below may be far too high, and any charge beyond those that were calculated is a guess. As the Fermi level rises through the gap, the defect's charge goes from +1 to 0, then −1, then −2. (+1/0) lies 2.37 eV above the valence-band top and 1.93 eV below the conduction-band bottom. (0/−1) lies 2.62 eV above the valence-band top and 1.69 eV below the conduction-band bottom. (−1/−2) lies 3.20 eV above the valence-band top and 1.11 eV below the conduction-band bottom.", "At a charge of +1, with three unpaired electrons and 95% of the atoms' spin on one Mn, it has 6 O at 1.94 Å, where Sc had 6 O at 2.07 Å. At a charge of 0, with four unpaired electrons and 88% of the atoms' spin on one Mn, it has 6 O at 1.94 to 2.08 Å, where Sc had 6 O at 2.07 Å. At a charge of −1, with five unpaired electrons and 80% of the atoms' spin on one Mn, it has 6 O at 2.02 to 2.06 Å, where Sc had 6 O at 2.07 Å. At a charge of −2, with two unpaired electrons and 85% of the atoms' spin on one Mn and one Co, it has 6 O at 2.00 to 2.09 Å, where Sc had 6 O at 2.07 Å.", "Formation energy, not settled: 0.12 eV with the Fermi level in mid-gap (−2.04 eV at the valence-band top and −2.46 eV at the conduction-band bottom), under the conditions of growth that favour the defect most, with chemical potentials, counted from the elements at 0 K, of −2.87 eV for Mn and −6.63 eV for Sc, in equilibrium with solid SmCoO₃ from the Materials Project, solid SmScO₃ from the Materials Project and solid Sm₂CoMnO₆ from the Materials Project. Where the energy is below zero, the defect would form until it had moved the Fermi level. These energies put the crystal 9 meV per atom above its competing phases of other formulas, which is within the functional's error, so it is taken as level with them, which narrows the chemical potentials' range or fixes them.", "At a charge of 0 the defect can capture a hole from the valence-band top, which frees 2.37 eV. Its luminescence isn't settled, since its levels aren't, so these numbers are only for information. The atoms then move, by 1.5 amu^½ Å in mass-weighted distance, and give 0.65 eV to phonons, so the emission peaks at 1.72 eV. Of that relaxation, 0.24 eV is the correction for the cell's size, mostly for the ions' polarisation beyond it. The motion and its forces are only those within the cell. By the forces that set off that motion, the phonons' mean energy is 52 meV, and so the Huang–Rhys factor is 12. That makes the band 0.43 eV wide at half its height in the cold, and 0.50 eV at 300 K. The two states' parabolas cross 1.1 eV up, which is the classical barrier to capture without light. Any error in HSE06's gap passes into these energies.", "At a charge of +4, +3 and −3 at least one starting structure didn't settle, or rearranged the whole cell, and is left out. Where Mn has a partly filled d or f shell, its levels are less sure, since r²SCAN misplaces such a shell. At a charge of +2 a state with four unpaired electrons lay lowest in PBEsol, but had some of its charge in a band. So the one that was kept, with no unpaired electrons, may be an excited state, and that charge more stable than it seems."]}, "run_times": {"this_property": ["Our DFT code, r²SCAN single point (20 atoms, 36 k-points): 12 s on 4 vCPUs (Intel Xeon).", "Our DFT code, HSE06 single point with band energies (20 atoms, 54 k-points, bands at 3 k-points): 1.9 min on 16 vCPUs (AMD EPYC).", "Our DFT code, r²SCAN single point with band energies (20 atoms, 90 k-points, bands at 4 k-points): 24 s on 4 vCPUs (Intel Xeon).", "Our DFT code, r²SCAN DFPT Γ-point phonons, permittivity and Born charges with their ground state (20 atoms, 72 k-points, 288-point k-mesh for the field's response in a reduced basis): 17 min on 16 vCPUs (Intel Xeon).", "pydefect, finite-size charge corrections, 45 runs: 1 to 4 s each on 4 vCPUs, summing to 98 s.", "Its runs, timed or not, include those on the perfect crystal, and any on an element, but not those behind its hull of competing phases."]}}